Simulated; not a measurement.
{"formula": "Sr3US7", "space_group": "Imm2", "property": "effective masses", "method": {"name": "r²SCAN+rVV10 without spin–orbit coupling or phonons, as the bare bands' conductivity masses, averaged over each edge's carriers at 300 K", "program": "The DFT code and BoltzTraP2 26.3.1"}, "notes": ["A carrier's mass is the harmonic mean over directions.", "The distance to the next band is the least at one k-point, among the states within 0.1 eV of the edge.", "A density-of-states mass is that of one band with both spins which would hold as many carriers.", "The moments are held in their order, which a real crystal may have lost at 300 K. Another order, even of nearly the same energy, can halve or double a heavy mass.", "Values are capped at 50 mₑ. A heavier mass is only rough, and the interpolation's noise can make it far too light.", "In reality an actinide's 5f bands are much changed by spin–orbit coupling and by correlation, which are left out, so the figures for any edge that is made of them are only a rough guide.", "Coordinates of k are in the reciprocal axes of the conventional cell.", "The remaining notes are on the crystal's structure and ground state.", "A partly filled 5f shell has several states in r²SCAN, and a calculation can end in one that is up to 0.1 eV per atom above the lowest, with another gap and another ranking of the magnetic orders.", "The ground state's moments on uranium are the spins alone, without the orbital moments that spin–orbit coupling brings. The real moments on uranium, and their order, may be quite different, or they may vanish.", "r²SCAN puts the filled 5f levels of uranium too high and the empty ones too low, so the real gap may be much wider than r²SCAN's.", "The ground state's two gaps alone don't show whether spin–orbit coupling has inverted the bands.", "With spin–orbit coupling a gap in r²SCAN+rVV10 is usually too narrow, unless the bands are inverted, so it needn't be nearer the real one than the gap without.", "r²SCAN+rVV10 can choose the wrong magnetic order, or give one to a crystal that really has none."], "caution": "Some of these results are doubtful; see the notes after them.", "structure": {"cell": {"a": 5.434, "b": 11.473, "c": 8.77}, "sites": [["Sr", "2a", 0, 0, 0], ["Sr", "4d", 0, 0.2601, 0.2956], ["U", "2b", 0, 0.5, 0.9099], ["S", "2a", 0, 0, 0.3456], ["S", "4c", 0.3073, 0, 0.7075], ["S", "4d", 0, 0.2649, 0.9484], ["S", "4d", 0, 0.4089, 0.6031]], "relaxed_in": "r²SCAN+rVV10", "starting_structure": "a calculated one, made by putting other elements into a structure from the Materials Project or the Crystallography Open Database and relaxing it with the learned potential PET-OMat"}, "values": {"electron_mass_mₑ": 5.0, "electron_masses_by_direction_mₑ": {"along a": 2.1, "along c": 8.3, "along b": "over 50"}, "electron_density_of_states_mass_mₑ": 5.8, "effective_density_of_conduction_states_at_300_K_per_cm3": 3.5e+20, "conduction_bottom_at": "zone-boundary point k = (0.5, 0.5, 0)", "distance_to_the_next_conduction_band_of_its_spin_eV": 0.1, "distance_to_the_conduction_bottom_of_the_other_spin_eV": 0.06, "hole_mass_mₑ": 3.2, "hole_masses_by_direction_mₑ": {"along a": 1.3, "along c": 6.1, "along b": "over 50"}, "hole_density_of_states_mass_mₑ": 3.9, "effective_density_of_valence_states_at_300_K_per_cm3": 1.9e+20, "valence_top_at": "zone-boundary point k = (0, 1, 0)", "distance_to_the_next_valence_band_of_its_spin_eV": 0.12, "distance_to_the_valence_top_of_the_other_spin_eV": 1.09}, "ground_state": {"method": "r²SCAN+rVV10", "program": "dft", "energy_above_hull_meV_per_atom": 12, "magnetic_order": "ferromagnetic", "kind_of_order_is_decided_in_this_method": false}, "notes_on_the_results": {"notes": ["Spin–orbit coupling, which is left out, takes much of r²SCAN+rVV10's gap, so the real masses may be far from these, and even several times lighter.", "Electrons, whose edge lies at the zone-boundary point k = (0.5, 0.5, 0): 2.12 mₑ along a, 8.32 along c and 130 along b, with a harmonic mean of 5.01. Their density-of-states mass, that of one band with both spins which would hold as many carriers as all their valleys do, is 5.81 mₑ. At the edge's own wavevector, the next band of its spin lies 0.20 eV higher. Among the states within 0.1 eV of the edge, that vertical distance falls to about 0.10 eV. The other spin's edge lies about 0.06 eV higher.", "Holes, whose edge lies at the zone-boundary point k = (0, 1, 0): 1.32 mₑ along a, 6.08 along c and 170 along b, with a harmonic mean of 3.24. Their density-of-states mass, that of one band with both spins which would hold as many carriers as all their valleys do, is 3.88 mₑ. At the edge's own wavevector, the next band of its spin lies 0.26 eV lower. Among the states within 0.1 eV of the edge, that vertical distance falls to about 0.12 eV. The other spin's edge lies about 1.09 eV lower.", "HSE06 puts the valence top at Γ, so the holes' masses may differ from these.", "The gap of these bands, 0.68 eV, is well under HSE06's, 2.11, so their edges may be other states than the real ones, or have other shapes.", "The remaining notes are on the crystal's structure and ground state.", "The magnetic order is undecided, since the lowest states are too close to rank with confidence."], "on_the_method": {"known_error": "We have no test on magnets or on bands as narrow as its electrons' and holes', whose masses depend strongly on the functional, and whose real carriers often hop as small polarons."}}, "run_times": {"this_property": ["r²SCAN+rVV10 single point with band energies, 7 runs (11 atoms, 192 k-points, spin-polarised): from 28 s (bands at 2 k-points) to 93 s (bands at 320 k-points) on 16 vCPUs (Intel Xeon), summing to 6.9 min.", "BoltzTraP2, band interpolation and Boltzmann transport (11 atoms, 7 bands, 522 irreducible k-points): 13 s on 4 vCPUs (AMD EPYC).", "Together these used 1.9 vCPU-hours."]}}